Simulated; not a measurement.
{"formula": "Ba4AuZn2", "space_group": "Cmcm", "property": "plasma frequency and Fermi velocity", "method": {"name": "r²SCAN", "program": "The DFT code and BoltzTraP2 26.3.1", "known_error": "In our tests on 28 metals, its plasma frequencies missed the measured ones by 13% in the median and were mostly too high, most of all in the magnets Fe and FeSn, at 1.7 and 2.6 times the measured."}, "notes": ["BoltzTraP2 interpolated the bands from 1251 irreducible k-points. The sums over the Fermi surface are at 300 K, without spin–orbit coupling. The plasma frequency is Drude's, unscreened. All electrons are taken to have one mean free path λ, which isn't calculated. Correlations that make electrons heavier are left out.", "These are the figures of the magnetic order that is given, and can change much with that order.", "The remaining notes are on the crystal's structure and ground state.", "r²SCAN can give a metal moments that are too large, or that the real one lacks, and can choose the wrong order."], "caution": "The crystal's structure or ground state is in some doubt; see the notes after the results.", "values": {"plasma_frequency_eV": 1.88, "rms_fermi_velocity_1e5_m_per_s": 2.55, "resistivity_times_mean_free_path_1e-16_ohm_m2": 40.7, "lowest_plasma_frequency_eV": 1.21, "highest_plasma_frequency_eV": 2.23, "resistivity_times_mean_free_path_along_best_axis_1e-16_ohm_m2": 32.3, "resistivity_times_mean_free_path_along_worst_axis_1e-16_ohm_m2": 70.1, "spin_polarisation_of_current_percent": 9}, "structure": {"cell": {"a": 4.462, "b": 12.471, "c": 21.6}, "sites": [["Ba", "4a", 0, 0, 0], ["Ba", "4c", 0, 0.4708, 0.25], ["Ba", "8f", 0, 0.266, 0.6369], ["Au", "4c", 0, 0.186, 0.25], ["Zn", "8f", 0, 0.2817, 0.0175]], "relaxed_in": "r²SCAN", "starting_structure": "a calculated one from the Alexandria database"}, "ground_state": {"method": "r²SCAN", "program": "dft", "energy_above_hull_meV_per_atom": 54, "magnetic_order": "ferromagnetic", "kind_of_order_is_decided_in_this_method": false}, "notes_on_the_results": {"notes": ["The plasma frequency is 2.23 eV along a, 2.02 along c and 1.21 along b, with a root mean square of 1.88.", "The resistivity times λ is 32.3 × 10⁻¹⁶ Ω m² along a, 35.1 along c and 70.1 along b, with a harmonic mean of 40.7.", "The mean plasma frequency is 1.39 eV for the majority spin and 1.26 eV for the minority spin, which add in squares. In these sums the two spins have 0.42 and 0.47 states per eV and atom, with root-mean-square velocities of 2.73 and 2.37 × 10⁵ m/s. With one relaxation time, the current's spin polarisation is 9%, in favour of the majority spin.", "The remaining notes are on the crystal's structure and ground state.", "The magnetic order is undecided, since no order with opposed spins was tried."]}, "run_times": {"this_property": ["r²SCAN single point with band energies, 10 runs (14 atoms, 160 k-points, spin-polarised): from 57 s (bands at 48 k-points) to 4.1 min (bands at 320 k-points) on 16 vCPUs, summing to 23 min.", "BoltzTraP2, band interpolation and Boltzmann transport, 5 runs (14 atoms, 21 bands): from 4 s (48 irreducible k-points) to 13 s (1,251 irreducible k-points) on 4 vCPUs (Intel Xeon), summing to 32 s.", "Together these used 6.3 vCPU-hours."]}}